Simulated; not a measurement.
{"material": "amorphous Ta₁₆Zr₁₅La₅Te₆₄ oxide", "nominal_atomic_percent": {"La": 1.64, "O": 67.27, "Ta": 5.24, "Te": 20.95, "Zr": 4.91}, "how_its_cells_were_made": "The learned potential PET-MAD-S 1.6 cooled 6 melts of about 100 atoms (starting temperature 2800 to 3300 K) at 62 to 73 K/ps, with its pressure corrected to DFT's, to 45% of their starting temperature, and then to 300 K in a few ps. VASP, in r²SCAN+rVV10 without spin, then relaxed each glass's atoms and volume at 0 K. Springs kept the hot anions from pairing. So fast a quench leaves more disorder than a real glass has, and the composition may really crystallise or unmix.", "cell": "Number 2 of 6. One cell's values scatter about the glass's.", "atoms_in_the_cell": {"La": 2, "O": 70, "Ta": 6, "Te": 21, "Zr": 5}, "structure": {"method": "A learned potential's quench, last relaxed in r²SCAN+rVV10 by our DFT code.", "cubic_cell_side_angstrom": 11.655, "positions_angstrom": {"La": [[5.67, 2.58, 8.01], [8.43, 9.21, 5.72]], "O": [[3.19, 2.97, 4.27], [7.77, 7.26, 11.06], [0.58, 9.77, 6.39], [2.84, 10.37, 7.81], [10.41, 6.59, 11.46], [9.74, 7.83, 7.38], [5.57, 8.78, 6.27], [9.08, 0.3, 2.71], [10.36, 3.96, 10.33], [3.54, 7.84, 8.06], [6.25, 7.8, 9.17], [1.52, 1.03, 2.71], [4.83, 11.2, 0.73], [9.56, 9.09, 10.04], [0.53, 2.23, 4.88], [0.86, 8.88, 9.01], [10.92, 11.38, 0.19], [5.44, 3.52, 5.9], [1.09, 6.12, 1.0], [10.17, 2.27, 7.86], [5.0, 5.34, 8.44], [3.13, 5.71, 3.82], [7.75, 2.53, 3.98], [3.02, 1.5, 0.47], [0.12, 8.5, 2.52], [6.13, 1.88, 11.11], [7.21, 6.84, 7.03], [6.53, 3.67, 1.56], [2.71, 4.66, 6.57], [6.75, 0.55, 7.75], [4.54, 6.8, 11.02], [10.32, 2.61, 1.11], [7.57, 10.29, 1.04], [7.43, 11.43, 4.95], [9.53, 11.41, 6.9], [8.47, 0.91, 11.51], [5.05, 7.76, 3.67], [8.76, 4.96, 0.91], [6.33, 6.94, 1.47], [3.7, 4.27, 0.55], [6.12, 4.56, 10.7], [11.19, 5.06, 7.88], [6.62, 1.03, 2.04], [1.29, 3.1, 8.31], [7.74, 9.63, 7.99], [11.4, 7.8, 4.94], [3.92, 0.48, 3.17], [6.66, 10.88, 10.19], [11.58, 4.97, 5.07], [0.94, 9.3, 0.05], [4.25, 0.44, 9.43], [8.94, 6.73, 4.97], [2.28, 5.49, 9.5], [10.5, 5.95, 2.41], [4.85, 6.2, 5.96], [10.32, 10.27, 4.36], [8.81, 5.79, 9.05], [5.49, 4.94, 3.6], [11.3, 11.56, 9.05], [1.1, 3.46, 11.62], [0.45, 3.99, 2.54], [3.41, 1.72, 7.21], [3.42, 9.66, 10.54], [1.09, 6.87, 7.12], [2.8, 8.55, 5.46], [8.03, 9.15, 3.4], [7.86, 3.18, 8.99], [9.04, 4.68, 6.59], [3.76, 3.01, 9.55], [3.2, 8.37, 1.37]], "Ta": [[1.46, 4.95, 7.96], [5.21, 7.02, 7.68], [4.05, 4.62, 5.22], [6.57, 0.15, 0.27], [1.79, 8.69, 7.42], [9.48, 4.09, 8.68]], "Te": [[2.37, 8.12, 11.4], [5.99, 7.92, 11.52], [7.32, 3.38, 11.42], [2.37, 3.18, 1.31], [2.33, 1.32, 4.41], [0.61, 6.66, 2.76], [4.35, 10.28, 8.98], [3.09, 11.55, 1.54], [9.0, 6.8, 1.01], [4.45, 9.14, 4.83], [9.07, 10.06, 2.2], [0.38, 9.49, 4.38], [7.65, 5.57, 5.66], [4.53, 6.24, 2.54], [7.98, 11.31, 8.79], [6.07, 2.54, 2.99], [11.08, 0.71, 7.36], [10.28, 1.42, 11.31], [11.08, 3.53, 4.02], [2.59, 1.66, 8.86], [8.76, 0.91, 4.5]], "Zr": [[10.73, 6.46, 6.35], [11.28, 9.92, 10.31], [8.4, 7.75, 8.98], [4.13, 4.91, 10.31], [11.05, 4.63, 0.52]]}}, "density": {"method": "The volume that VASP's r²SCAN+rVV10 gave after the learned potential's quench.", "known_error": "It was 4% from the measured density (root mean square) in 45 oxide glasses and dense films.", "g_per_cm3": 5.89}, "thermal_conductivity": {"method": "Calculated by the harmonic theory of Allen and Feldman, in r²SCAN+rVV10 without spin, by our plane-wave PAW DFT code. That relaxed the cell's atoms again at its volume, to 0.003 eV/Å, and found its force constants by perturbation theory, at 500 eV and Γ. They were interpolated to 4×4×4 wavevectors, with the long-ranged forces of the Born charges. A mode's diffusivity sums its couplings to the others by the heat flux, and we gave that sum's delta function a Gaussian's standard deviation of 0.91 meV, which is four spacings of the lower half of the modes. The modes have Bose–Einstein statistics, and the structure is frozen at every temperature. Anharmonicity, the long free paths of sound waves, any electrons' heat and a film's interfaces are left out.", "known_error": "It usually reads low, and it failed its check on films. For about 55 bulk oxide glasses at room temperature, it gave a median 0.8 of the measured value, and 0.65 to 1.1 for eight in ten. About a quarter of those were measured as diffusivities, which we multiplied by our own heat capacities. For 19 oxide and nitride films the median was 0.8 too, but that range was 0.5 to 1.6, and it predicted the changes between one laboratory's films no better than assuming none. In–Zn and In–Ga–Zn oxides read 0.45 to 0.75, and no oxide of Hf or Zr could be checked. Other temperatures are nearly unchecked, and the cold values can be much lower still, as Si₃N₄'s was at 100 K.", "at_300_k_w_per_m_k": 0.547, "along_x_y_and_z_at_300_k_w_per_m_k": [0.55, 0.54, 0.551], "by_temperature_w_per_m_k": {"100 K": 0.309, "150 K": 0.403, "200 K": 0.468, "250 K": 0.514, "300 K": 0.547, "400 K": 0.589, "500 K": 0.613, "600 K": 0.628}}, "dielectric_response": {"method": "Perturbation theory in r²SCAN+rVV10 by our DFT code, on a shifted 2×2×2 mesh, with the ions' part from the harmonic modes at Γ. One soft mode can dominate that part in a cell.", "known_error": "These weren't themselves checked against measurements. In 356 oxide cells both constants were a median 2% above those of a method in VASP, whose static constant erred by about 25% against measured oxides. That one was 1.6 to 1.8 times too high for five of nine films with much La or Zr, and only 0.4 to 0.6 of the four highest measured constants, those of Nb₂O₅, SrTa₂O₆, LaLuO₃ and a bismuth borate.", "electronic_dielectric_constant": 4.4, "static_dielectric_constant": 20.4, "mean_born_charges_e": {"La": 4.41, "O": -2.29, "Ta": 6.56, "Te": 4.01, "Zr": 5.57}}, "run_times": ["r²SCAN+rVV10 relaxation, perturbation theory with a field and Allen–Feldman sums in our DFT code (104 atoms): 810 s on 16 vCPUs (AMD EPYC)."]}